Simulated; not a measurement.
{"formula": "Tl2Hg2PtBr8", "space_group": "C2/m", "property": "Bader charges", "method": {"name": "r²SCAN+rVV10, with Bader's analysis of the density", "program": "our DFT code", "known_error": "In our tests on over 100 crystals, our DFT code's and VASP's mean charges of an element differed by 0.01 e in the median, and by about 0.3 e at most, in perchlorates, where our DFT code's match a calculation with all the electrons."}, "notes": ["A Bader charge is not an oxidation state: in a salt it's usually smaller, and in an alloy it also counts how the atoms share the space.", "Our own script averages the atoms' charges, and gives any maximum of the density on a bond between two like atoms of a non-metal or metalloid to those atoms.", "The values leave out spin–orbit coupling.", "The remaining notes are on the crystal's structure and ground state.", "In our tests on compounds of Rh, Ir, Pd, Pt or Au with oxygen or a halogen, the gap in r²SCAN+rVV10 was typically 30 to 50% narrower than HSE06's, which may itself be too wide.", "With spin–orbit coupling a gap in r²SCAN+rVV10 is usually too narrow, so it needn't be nearer the real one than the gap without."], "caution": "The crystal's structure or ground state is in some doubt; see the notes after the results.", "structure": {"cell": {"a": 11.726, "b": 6.981, "c": 10.037, "beta": 108.05}, "sites": [["Tl", "4i", 0.3993, 0, 0.1652], ["Hg", "4i", 0.1327, 0, 0.4033], ["Pt", "2a", 0, 0, 0], ["Br", "4i", 0.089, 0, 0.6956], ["Br", "4i", 0.3538, 0, 0.5043], ["Br", "8j", 0.1397, 0.2438, 0.1295]], "relaxed_in": "r²SCAN+rVV10", "starting_structure": "a calculated one, made by putting other elements into a structure from the Materials Project or the Crystallography Open Database and relaxing it with the learned potential PET-OMat"}, "values": {"mean_charges_e": {"Tl": 0.72, "Hg": 0.71, "Pt": 0.33, "Br": -0.4}, "mean_basin_volumes_Å3": {"Tl": 30.6, "Hg": 23.8, "Pt": 21.9, "Br": 32.5}}, "ground_state": {"method": "r²SCAN+rVV10", "program": "our DFT code", "energy_above_hull_meV_per_atom": 16, "magnetic_order": "none"}, "notes_on_the_results": {"notes": ["The remaining notes are on the crystal's structure and ground state.", "The crystal's strongest bonds, judged by their lengths, formed layers before its relaxation, and now form a three-dimensional network."]}, "run_times": {"this_property": ["Our DFT code, r²SCAN+rVV10 single point with Bader charges (13 atoms, 108 k-points): 7 s on 16 vCPUs (AMD EPYC)."]}}